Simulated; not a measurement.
{"formula": "LiInRh4O8", "space_group": "F-43m", "property": "effective masses", "method": {"name": "r²SCAN without spin–orbit coupling or phonons, as the bare bands' conductivity masses, averaged over each edge's carriers at 300 K", "program": "The DFT code and BoltzTraP2 26.3.1"}, "notes": ["The distance to the next band is the least at one k-point, among the states within 0.1 eV of the edge.", "The remaining notes are on the crystal's structure and ground state.", "The gap of an oxide of Zn, Cd, In or tetravalent Sn in r²SCAN is often half the real one."], "caution": "Some of these results are doubtful; see the notes after them.", "structure": {"cell": {"a": 8.648}, "sites": [["Li", "4a", 0, 0, 0], ["In", "4c", 0.25, 0.25, 0.25], ["Rh", "16e", 0.6272, 0.6272, 0.6272], ["O", "16e", 0.3885, 0.3885, 0.3885], ["O", "16e", 0.8615, 0.8615, 0.8615]], "relaxed_in": "r²SCAN", "starting_structure": "a calculated one from the Materials Cloud three-dimensional crystals database, as copied in the data set Massive Atomic Diversity"}, "values": {"electron_mass_mₑ": 0.54, "electron_density_of_states_mass_mₑ": 1.1, "effective_density_of_conduction_states_at_300_K_per_cm3": 2.9e+19, "conduction_bottom_at": "X", "distance_to_the_next_conduction_band_eV": 0.83, "hole_mass_mₑ": 3.4, "hole_density_of_states_mass_mₑ": 9.2, "effective_density_of_valence_states_at_300_K_per_cm3": 7e+20, "valence_top_at": "X", "distance_to_the_next_valence_band_eV": 0.0}, "ground_state": {"method": "r²SCAN", "program": "dft", "energy_above_hull_meV_per_atom": 5, "magnetic_order": "none"}, "notes_on_the_results": {"notes": ["Two bands meet at the valence top.", "The gap of these bands, 0.94 eV, is well under HSE06's with spin–orbit coupling, 2.35, but HSE06 can overstate the gaps of such compounds, so either may be the nearer."], "on_the_method": {"known_error": "We have no test on bands as narrow as its holes', whose masses depend strongly on the functional, and whose real carriers often hop as small polarons."}}, "run_times": {"this_property": ["r²SCAN single point with band energies, 4 runs (14 atoms, 5×5×5 k-mesh): from 10 s (bands at 16 k-points) to 22 s (bands at 96 k-points) on 4 vCPUs (AMD EPYC), summing to 61 s.", "r²SCAN single point with band energies, 2 runs (14 atoms, 5×5×5 k-mesh, bands at 320 k-points): 17 to 22 s each on 16 vCPUs (AMD EPYC).", "BoltzTraP2, band interpolation and Boltzmann transport (14 atoms, 7 bands, 199 irreducible k-points): 13 s on 4 vCPUs (AMD EPYC).", "Together these used 15 vCPU-minutes."]}}